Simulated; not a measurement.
{"title": "On MgF₂(110), one Mg atom takes 1 acnac in exchange for the surface's halide", "sort": "ligand exchange", "process": "A model of a step in thermal atomic layer etching. Materials and reagents are varied systematically, so this pair needn't be a known or workable etch.", "surface": "MgF₂(110). The reacting atom is one of the top Mg atoms, chosen for its low coordination. It starts with 5 F as neighbours, of which no F is terminal.", "notation": "Each energy is that of its equation's right side less the left, so it's negative where energy is released. What isn't in square brackets is a gas. acnac is 4-iminopent-2-en-2-olate.", "series": [{"series": "On fluorides and fluorinated surfaces, a metal atom takes 1 acnac in exchange for the surface's halide", "what_changes": "the surface", "here": "MgF₂(110)"}, {"series": "On MgF₂(110), one Mg atom takes 1 of an anionic ligand in exchange for the surface's halide", "what_changes": "the ligand", "here": "acnac"}, {"series": "On MgF₂(110), one Mg atom takes one acnac after another", "what_changes": "their number", "here": 1}], "method": {"slab": "The slab was cut from the crystal, at r²SCAN+rVV10's lattice, as a stoichiometric and nonpolar one whose ending the learned potential PET-MAD chose. Both its sides were relaxed in r²SCAN+rVV10 before its lowest atoms were held. For this record DFT relaxed all but the 40 held atoms of the slab's 144 (Mg₄₈F₉₆), in a periodic cell of 13.02 by 13.78 Å at 62° (1.58 nm²) that is 30 Å high.", "dft": "Plane-wave PAW DFT in our DFT code, with a cutoff of 570 eV (around which the plane waves fade out), the Γ point alone, Gaussian smearing of 0.02 eV and a dipole correction. Each gas is one molecule in a box, at the same cutoff. Structures were converged on r²SCAN+rVV10's own forces, to 0.03 eV/Å unless a doubt says otherwise, by our optimiser, in which a learned potential only chooses the next point. Each energy is then a single point with a search for lower electronic states, magnetic ones included. The values in HSE06-D3(BJ), rev-vdW-DF2, RPBE and ωB97M-V are such single points on r²SCAN+rVV10's structures, and not those methods' own minima or saddles. RPBE has no dispersion term, so can put a state that dispersion binds, as it does a large adsorbed molecule, far too high.", "search": "Each changed surface was searched with the potential PET-MAD-S 1.6, learned from r²SCAN without spin, with D3(BJ) added, in 144 to 528 relaxations from random starts, short hot dynamics, ligands placed anew and hops of anions. Only forms in which every ligand is whole and bonded to the reacting atom, and no other metal atom has moved by over 1.6 Å, were counted. Those counts include a deeper search, from new starts and with more moves of anions, for the surface without its Mg atom and 2 F. The vacancy was also searched without the limit on moves. Molecules' shapes and spins were searched with the learned potential OrbMol-v2. DFT relaxed the lowest one or few of each, and its own lowest is given. A lower form may exist.", "crystal": "The bulk crystal is MgF₂ in the space group P4_2/mnm, relaxed in r²SCAN+rVV10, with a 5×5×7 mesh of k-points."}, "known_errors": ["This sort missed our check against the temperatures at which chlorosilanes and TiCl₄ begin to etch fluoride powders, which tests only an order. Over 17 cases, the energy of an atom's whole removal from one flat face in r²SCAN+rVV10 put 28 of 38 like pairs (74%) in the measured order, where the mark was 75% and chance gives 50%. Those cases rest on seven slabs, and no other ligand or sort of surface was tested.", "A search with twice the effort and another seed led DFT to a form of one of the changed surfaces over 0.1 eV lower in 11 of 46 repeated cases (by up to 1.33 eV). Those repeats were made without any deeper search. On halides, slabs with 1.5 to 2.1 times the atoms changed 12 cases' energies by 0.076 eV on average (2.1% of their mean size), and by at most 0.22. VASP, on the same structures and where it found the same total moments, changed 26 cases' energies by 0.035 eV on average (1.3% of their mean size), and by at most 0.18. A finer k-mesh changed 24 cases' energies by 0.007 eV on average (0.2% of their mean size), and by at most 0.08.", "With two or more ligands on the atom, one search alone can miss a far lower form. ", "Molecules and crystals passed our check of the changes between like cases, against measured or tabulated enthalpies, which include the vibrations that these energies lack. r²SCAN+rVV10's mean errors, with their shares of the enthalpies' mean size, were 0.17 eV (5%) for 19 sublimations of halides, 0.10 eV (9%) for 13 gaseous dimers and adducts, 0.31 eV (33%) for 9 gas reactions that each exchange two to four F for Cl (half of it from InF₃ alone) and 0.33 eV (35%) for 4 reactions that form gaseous acetylacetonates. In the first two groups its values mostly lie above the enthalpies. On r²SCAN+rVV10's structures the four shares were 4, 8, 50 and 52% in HSE06-D3(BJ); 11, 10, 39 and 46% in rev-vdW-DF2; 43, 42, 41 and 53% in RPBE; 4, 5, 35 and 24% in ωB97M-V.", "Energies are electronic ones, extrapolated to no smearing, with no zero-point, thermal or entropy terms and no spin–orbit coupling. They hold for this slab and coverage, and the slab's size wasn't varied for this case.", "These are differences between minima. No barrier was calculated, nor any decomposition of the ligands, and each gas is the one written molecule, though some would condense or form larger ones."], "values": [{"quantity": "energy to take up the last ligand from its acid", "definition": "[the starting surface] + Hacnac → [the surface with 1 acnac on its Mg atom and 1 F fewer] + HF", "eV": {"r²SCAN+rVV10": -0.13, "HSE06-D3(BJ)": -0.25, "rev-vdW-DF2": -0.02, "RPBE": 0.65, "ωB97M-V": -0.22}, "agreement": "The 4 methods with dispersion agree on the sign, and span 0.23 eV, or 177% of r²SCAN+rVV10's value. RPBE, without dispersion, has the opposite sign to r²SCAN+rVV10."}, {"quantity": "energy for the atom to leave with its ligands", "definition": "[the surface with 1 acnac on its Mg atom and 1 F fewer] → [the surface without its Mg atom and 2 F] + MgF(acnac)", "eV": {"r²SCAN+rVV10": 5.69, "HSE06-D3(BJ)": 5.53, "rev-vdW-DF2": 4.92, "RPBE": 3.26, "ωB97M-V": 5.54}, "agreement": "The 4 methods with dispersion agree on the sign, and span 0.77 eV, or 14% of r²SCAN+rVV10's value. RPBE, without dispersion, has the same sign as r²SCAN+rVV10."}, {"quantity": "energy for the atom to leave as its plain halide", "definition": "[the starting surface] → [the surface without its Mg atom and 2 F] + MgF₂", "eV": {"r²SCAN+rVV10": 6.21, "HSE06-D3(BJ)": 5.95, "rev-vdW-DF2": 5.42, "RPBE": 4.37, "ωB97M-V": 5.95}, "agreement": "The 4 methods with dispersion agree on the sign, and span 0.79 eV, or 13% of r²SCAN+rVV10's value. RPBE, without dispersion, has the same sign as r²SCAN+rVV10."}, {"quantity": "energy of the whole removal from this site", "definition": "[the starting surface] + Hacnac → [the surface without its Mg atom and 2 F] + MgF(acnac) + HF", "eV": {"r²SCAN+rVV10": 5.57, "HSE06-D3(BJ)": 5.28, "rev-vdW-DF2": 4.89, "RPBE": 3.91, "ωB97M-V": 5.31}, "agreement": "The 4 methods with dispersion agree on the sign, and span 0.68 eV, or 12% of r²SCAN+rVV10's value. RPBE, without dispersion, has the same sign as r²SCAN+rVV10."}, {"quantity": "energy of the vacancy's healing", "definition": "[the surface without its Mg atom and 2 F] → [the surface without its Mg atom and 2 F, with its other metal atoms free to change sites]", "eV": {"HSE06-D3(BJ)": -0.99, "rev-vdW-DF2": -1.0, "RPBE": -0.99, "ωB97M-V": -1.03}}, {"quantity": "energy of the whole removal from the bulk crystal", "definition": "[one Mg atom's share of the bulk crystal] + Hacnac → MgF(acnac) + HF", "eV": {"r²SCAN+rVV10": 3.73, "HSE06-D3(BJ)": 3.56, "rev-vdW-DF2": 3.29, "RPBE": 2.57, "ωB97M-V": 3.54}, "agreement": "The 4 methods with dispersion agree on the sign, and span 0.44 eV, or 12% of r²SCAN+rVV10's value. RPBE, without dispersion, has the same sign as r²SCAN+rVV10."}], "notes": ["The energies of leaving and removal are to the vacancy at the atom's own site. Adding the energy of healing gives them once its neighbours have moved."], "states": {"about": "All of these are r²SCAN+rVV10's, unless a key names another method. An atom's number is its place in the cell, and a bonded neighbour is any atom within about 1.3 times the sum of the covalent radii. A slab's gap and edges are those of the whole thin slab at its k-points, surface states and underside included, so they aren't the material's own. Where a molecule has no bound empty level, its LUMO is a state of its box. The dipole is the whole cell's, and is positive where its positive end is on top. Numbers differ from state to state. Positions are those of the reacting atom, its ligands and their bonded neighbours, or of the atoms around a vacancy, with the vacuum along +z.", "each": [{"state": "the starting surface", "formula": "Mg₄₈F₉₆", "bonded_neighbours_Å": {"Mg47": "F111 1.91, F96 1.96, F128 1.96, F121 1.96, F118 1.96"}, "bonds_that_tie_it_to_the_surface_Å": {"Mg47": [1.91, 1.96, 1.96, 1.96, 1.96]}, "bader_charges_e": {"Mg47": 1.8}, "gap_eV": {"r²SCAN+rVV10": 6.8, "HSE06-D3(BJ)": 8.13}, "band_edges_from_the_vacuum_eV": {"r²SCAN+rVV10": {"highest_filled": -9.19, "lowest_empty": -2.39}, "HSE06-D3(BJ)": {"highest_filled": -10.33, "lowest_empty": -2.2}}, "dipole_e_Å": 0.01, "positions_Å": "Mg47 3.25 3.04 13.72; F96 2.03 4.55 13.90; F111 3.25 3.04 11.81; F118 4.48 1.52 13.90; F121 4.49 4.55 13.90; F128 2.03 1.52 13.91"}, {"state": "the surface with 1 acnac on its Mg atom and 1 F fewer", "formula": "Mg₄₈C₅H₈NOF₉₅", "bonded_neighbours_Å": {"Mg47": "F118 2.00, F121 2.00, F111 2.02, F128 2.04, F96 2.04, N150 2.07"}, "bonds_that_tie_it_to_the_surface_Å": {"Mg47": [2.0, 2.0, 2.02, 2.04, 2.04]}, "ligands'_bonds_to_metal_atoms_Å": ["acnac: O144–Mg34 2.03, O144–Mg36 2.03, N150–Mg47 2.07"], "rise_from_its_starting_place_Å": 0.16, "bader_charges_e": {"Mg47": 1.79, "O144": -1.4, "N150": -1.37, "sum over the ligands": -0.84}, "gap_eV": {"r²SCAN+rVV10": 3.84, "HSE06-D3(BJ)": 4.66}, "band_edges_from_the_vacuum_eV": {"r²SCAN+rVV10": {"highest_filled": -5.85, "lowest_empty": -2.01}, "HSE06-D3(BJ)": {"highest_filled": -6.31, "lowest_empty": -1.64}}, "dipole_e_Å": 0.66, "positions_Å": "Mg34 6.49 1.48 13.86; Mg36 6.49 4.59 13.86; Mg47 3.36 3.04 13.88; F96 2.02 4.58 13.81; F111 3.27 3.04 11.86; F118 4.53 1.42 13.71; F121 4.53 4.65 13.71; F128 2.02 1.49 13.81; O144 6.21 3.03 15.13; C145 6.29 3.03 16.43; C146 7.69 3.01 16.97; C147 5.23 3.04 17.30; C148 3.81 3.05 17.09; C149 3.01 3.06 18.36; N150 3.20 3.05 15.94; H151 8.20 2.12 16.60; H152 7.73 3.01 18.06; H153 8.22 3.89 16.60; H154 5.51 3.04 18.35; H155 3.27 3.93 18.97; H156 1.94 3.08 18.16; H157 3.23 2.17 18.96; H158 2.19 3.05 16.10"}, {"state": "Hacnac", "formula": "C₅H₉NO", "bonded_neighbours_Å": {"H1": "N8 1.02"}, "bader_charges_e": {"H1": 0.51, "O2": -1.21, "N8": -1.28}}, {"state": "HF", "formula": "HF", "bonded_neighbours_Å": {"H1": "F2 0.92"}, "bader_charges_e": {"H1": 0.72, "F2": -0.72}}, {"state": "the surface without its Mg atom and 2 F", "formula": "Mg₄₇F₉₄", "other_starts_relaxed_by_dft_lie_higher_by_eV": [0.09, 0.3], "bonded_neighbours_Å": {"F109": "Mg31 1.88, Mg29 1.89", "F94": "Mg47 1.87, Mg22 1.88", "F116": "Mg46 1.85, Mg34 1.88", "F125": "Mg20 1.86, Mg46 1.88", "Mg47": "F94 1.87, F131 1.89, F112 1.94, F97 2.03, F121 2.07", "Mg36": "F130 1.87, F131 1.88, F117 1.92, F119 2.04, F118 2.06", "Mg22": "F94 1.88, F127 1.89, F96 1.94, F126 1.98, F95 2.09", "Mg20": "F125 1.86, F133 1.90, F124 1.94, F126 1.99, F93 2.02"}, "gap_eV": {"r²SCAN+rVV10": 6.23, "HSE06-D3(BJ)": 7.53}, "dipole_e_Å": 0.28, "positions_Å": "Mg20 -0.02 1.34 13.72; Mg22 0.05 4.73 13.71; Mg36 6.48 4.38 13.76; Mg47 3.29 5.99 13.79; F94 1.91 4.73 13.98; F109 3.29 3.06 11.81; F116 4.62 1.34 13.96; F125 1.82 1.34 13.99"}, {"state": "MgF(acnac)", "formula": "MgC₅H₈NOF", "bonded_neighbours_Å": {"Mg1": "F2 1.76, O3 1.90, N9 2.01"}, "bader_charges_e": {"Mg1": 1.75, "F2": -0.9, "O3": -1.34, "N9": -1.39}, "homo_lumo_gap_eV": {"r²SCAN+rVV10": 3.76, "HSE06-D3(BJ)": 4.55}, "positions_Å": "Mg1 11.30 10.62 7.05; F2 12.52 11.74 6.46; O3 11.29 8.86 7.77; C4 10.27 8.18 8.16; C5 10.57 6.81 8.69; C6 8.95 8.64 8.12; C7 8.51 9.90 7.66; C8 7.03 10.15 7.75; N9 9.30 10.84 7.19; H10 11.09 6.24 7.92; H11 11.26 6.90 9.53; H12 9.68 6.27 9.00; H13 8.19 7.96 8.48; H14 6.47 9.32 7.32; H15 6.73 10.23 8.80; H16 6.74 11.07 7.24; H17 8.78 11.66 6.92"}, {"state": "MgF₂", "formula": "MgF₂", "bonded_neighbours_Å": {"Mg1": "F3 1.74, F2 1.74"}, "bader_charges_e": {"Mg1": 1.78, "F3": -0.89}}, {"state": "the surface without its Mg atom and 2 F, with its other metal atoms free to change sites", "formula": "Mg₄₇F₉₄", "bonded_neighbours_Å": {"Mg22": "F95 1.91, F110 1.92, F120 1.97, F117 1.98, F127 1.99", "F110": "Mg22 1.92, Mg29 1.98, Mg31 1.99", "F117": "Mg46 1.95, Mg22 1.98, Mg34 2.05", "F95": "Mg22 1.91, Mg47 1.91", "F127": "Mg46 1.99, Mg22 1.99, Mg20 2.01", "F120": "Mg22 1.97, Mg47 1.97, Mg36 1.98", "Mg20": "F94 1.87, F133 1.90, F126 1.96, F93 2.01, F127 2.01", "Mg24": "F97 1.87, F128 1.90, F100 1.96, F99 2.01, F98 2.01"}, "gap_eV": {"r²SCAN+rVV10": 6.66, "HSE06-D3(BJ)": 7.96}, "dipole_e_Å": 0.46}]}, "run_times": ["r²SCAN+rVV10 relaxation in our DFT code, with the learned potential PET-MAD choosing the steps, 6 runs (141 to 158 atoms): 34 to 74 s each on 16 vCPUs (AMD EPYC).", "r²SCAN+rVV10 single point in our DFT code, with a search for lower electronic states, 6 runs (141 to 158 atoms): 56 to 136 s each on 16 vCPUs (AMD EPYC).", "search for low forms with the learned potential PET-MAD and D3(BJ), 5 runs (141 to 158 atoms): 1,473 to 3,923 s each on 16 vCPUs (AMD EPYC, Intel Xeon).", "search for low forms with the learned potential PET-MAD and D3(BJ) (144 atoms): 3,133 s on 32 vCPUs (AMD EPYC).", "rev-vdW-DF2 single point in our DFT code, with a search for lower electronic states, 4 runs (141 to 158 atoms): 37 to 184 s each on 16 vCPUs (AMD EPYC, Intel Xeon).", "RPBE single point in our DFT code, with a search for lower electronic states, 4 runs (141 to 158 atoms): 31 to 169 s each on 16 vCPUs (AMD EPYC, Intel Xeon).", "HSE06-D3(BJ) single point in our DFT code, with a search for lower electronic states (144 atoms): 17 s on one H100.", "ωB97M-V single point in our DFT code, with a search for lower electronic states, 3 runs (141 to 144 atoms): 32 to 34 s each on one H200.", "HSE06-D3(BJ) single point in our DFT code, with a search for lower electronic states (158 atoms): 624 s on 16 vCPUs (Intel Xeon).", "ωB97M-V single point in our DFT code, with a search for lower electronic states (158 atoms): 1,681 s on 16 vCPUs (AMD EPYC).", "search for a molecule's low forms with the learned potential OrbMol-v2, 4 runs (2 to 17 atoms): 16 to 68 s each on 8 vCPUs (AMD EPYC, Intel Xeon).", "r²SCAN+rVV10 relaxation of a molecule in our DFT code, with the learned potential OrbMol-v2 choosing the steps, 4 runs (2 to 17 atoms): 12 to 70 s each on 16 vCPUs (AMD EPYC, Intel Xeon).", "r²SCAN+rVV10 single point of a molecule in our DFT code, with a search for lower electronic states, 3 runs (2 to 16 atoms): 31 to 53 s each on 8 vCPUs (AMD EPYC).", "rev-vdW-DF2 single point of a molecule in our DFT code, with a search for lower electronic states, 4 runs (2 to 17 atoms): 17 to 99 s each on 8 vCPUs (AMD EPYC, Intel Xeon).", "RPBE single point of a molecule in our DFT code, with a search for lower electronic states, 4 runs (2 to 17 atoms): 9 to 65 s each on 8 vCPUs (AMD EPYC, Intel Xeon).", "HSE06-D3(BJ) single point of a molecule in our DFT code, with a search for lower electronic states (16 atoms): 19 s on one H200.", "ωB97M-V single point of a molecule in our DFT code, with a search for lower electronic states (16 atoms): 20 s on one H200.", "HSE06-D3(BJ) single point of a molecule in our DFT code, with a search for lower electronic states, 2 runs (2 to 3 atoms): 19 to 21 s each on 8 vCPUs (AMD EPYC).", "ωB97M-V single point of a molecule in our DFT code, with a search for lower electronic states, 2 runs (2 to 3 atoms): 62 to 66 s each on 8 vCPUs (AMD EPYC).", "HSE06-D3(BJ) single point in our DFT code, with a search for lower electronic states, 2 runs (141 atoms): 14 to 17 s each on one H200.", "a run of our DFT code that needed more memory (17 atoms): 112 s on 8 vCPUs (Intel Xeon).", "r²SCAN+rVV10 single point of a molecule in our DFT code, with a search for lower electronic states (17 atoms): 59 s on 16 vCPUs (Intel Xeon 6975P-C).", "HSE06-D3(BJ) single point of a molecule in our DFT code, with a search for lower electronic states (17 atoms): 46 s on 16 vCPUs (AMD EPYC).", "ωB97M-V single point of a molecule in our DFT code, with a search for lower electronic states (17 atoms): 257 s on 16 vCPUs (Intel Xeon).", "r²SCAN+rVV10 single point of the bulk crystal in our DFT code, with a search for lower electronic states (6 atoms): 4 s on 16 vCPUs (AMD EPYC).", "rev-vdW-DF2 single point of the bulk crystal in our DFT code, with a search for lower electronic states (6 atoms): 4 s on 16 vCPUs (AMD EPYC).", "RPBE single point of the bulk crystal in our DFT code, with a search for lower electronic states (6 atoms): 3 s on 16 vCPUs (AMD EPYC).", "HSE06-D3(BJ) single point of the bulk crystal in our DFT code, with a search for lower electronic states (6 atoms): 53 s on 16 vCPUs (AMD EPYC).", "ωB97M-V single point of the bulk crystal in our DFT code, with a search for lower electronic states (6 atoms): 18 s on one H200."]}